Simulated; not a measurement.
{"formula": "Li2TiGeO5", "space_group": "P4/nmm", "property": "the electronic and static permittivities, Born charges and optical vibrations at Γ", "method": {"name": "the dielectric response, starting from the crystal as relaxed in r²SCAN0", "program": "our DFT code", "run_in": "r²SCAN0", "as_run": ["Our DFT code calculated the response to a field and the vibrations at Γ by perturbation theory in r²SCAN0, for the relaxed crystal. The force constants come from a coarser k-mesh than usual, and are corrected by the change that r²SCAN shows between the two."], "by_quantity": ["birefringence: r²SCAN0, of the electrons alone, at long wavelengths; in size", "refractive index: r²SCAN0, of the electrons alone, at long wavelengths"], "in_general": "Perturbation theory gives the electronic permittivity and, except in most magnets, the Born charges. Where it can't take the ground state's functional, another stands in. Harmonic vibrations give the ions' part. Against measurements, r²SCAN's electronic permittivity was typically 5% off (HSE06's 2%), at worst 31% high or 66% low, and the top frequency 3%. Across 120 crystals, r²SCAN's static permittivity was typically 4% off below 20, and 21% above. Our DFT code gives the electrons' response and force constants. A repeat uses VASP. Our own scripts take slopes where runs give only forces or Berry phases, impose symmetry and sum rules, find the modes, and apply Gonze and Lee's formulas."}, "notes": ["Our DFT code calculated the response to a field and the vibrations at Γ by perturbation theory in r²SCAN0, for the relaxed crystal. The force constants come from a coarser k-mesh than usual, and are corrected by the change that r²SCAN shows between the two."], "caution": "Some of these results are doubtful; see the notes after them.", "values": {"electronic_permittivity": 3.19, "static_permittivity": null, "refractive_index": 1.787, "birefringence": 0.049, "lowest_optical_vibration_at_Γ_in_cm⁻¹": -63, "highest_vibration_at_Γ_without_the_longitudinal_shift_in_cm⁻¹": 903, "highest_vibration_at_Γ_with_the_longitudinal_shift_in_cm⁻¹": 979}, "structure": {"origin_choice": 2, "cell": {"a": 6.568, "c": 4.387}, "sites": [["Li", "4d", 0, 0, 0], ["Ti", "2c", 0.25, 0.25, 0.3899], ["Ge", "2b", 0.75, 0.25, 0.5], ["O", "2c", 0.25, 0.25, 0.7745], ["O", "8i", 0.25, 0.5366, 0.2673]], "relaxed_in": "r²SCAN0", "starting_structure": "a calculated one from the Materials Project"}, "notes_on_the_results": {"notes": ["Electronic permittivity ε∞, with the ions held: 3.25 in the plane of a and b and 3.08 along c, with a mean of 3.19. Well below the gap and above the vibrations, the mean gives a refractive index of 1.787, and the birefringence is 0.049, with the lower index for a field along c.", "Born charges in e, as means over directions: Li +1.13 (principal values +0.98, +1.08 and +1.34), Ti +4.27 (principal values +3.76, +4.53 and +4.53), Ge +3.42 (principal values +2.46, +3.89 and +3.89), O1 −1.82 (principal values −3.18, −1.14 and −1.14), O2 −2.03 (principal values −3.23, −1.46 and −1.41).", "The static permittivity is too unsure to count as a result. A vibration at Γ is imaginary, at 63i cm⁻¹, so in r²SCAN0 the crystal would distort, unless zero-point motion or heat holds it. The ions' response holds only at a minimum. Moving the atoms along the vibration at 63i cm⁻¹ would lower the space group to Aem2 or Pmn2_1, or further, depending on how its components are combined. From the electrons and the real vibrations alone, the static permittivity would be 9.58 in the plane of a and b and 8.74 along c, with a mean of 9.30.", "Optical vibrations at Γ, without the longitudinal shift, run from 63i to 903 cm⁻¹, and number 51. The lowest one's kinetic energy is 59% Li and 40% O, and the highest one's 88% O. With the field that a long polar wave brings, the highest frequency in any direction is 979 cm⁻¹, and that vibration's kinetic energy is 76% O and 18% Ti.", "By site, the lowest vibration's kinetic energy is 59% Li and 37% O1."], "on_the_method": {"caveats": ["The static permittivity is too unsure to count as a result. A vibration at Γ is imaginary, at 63i cm⁻¹, so in r²SCAN0 the crystal would distort, unless zero-point motion or heat holds it."]}}, "run_times": {"this_calculation": ["Our DFT code, r²SCAN0 DFPT Γ-point phonons with their ground state (18 atoms, 36 k-points): 24 min on 16 vCPUs (Intel Xeon).", "Our DFT code, r²SCAN DFPT Γ-point phonons with their ground state, 2 runs (18 atoms): 54 s (48 k-points) and 2.1 min (36 k-points) on 16 vCPUs.", "Our DFT code, r²SCAN0 single point (18 atoms, 16 k-points): 7 s on 16 vCPUs (AMD EPYC).", "Our DFT code, r²SCAN0 DFPT permittivity and Born charges with their ground state (18 atoms, 16 k-points): 65 s on 16 vCPUs (AMD EPYC).", "Together these used 7.4 vCPU-hours."]}}